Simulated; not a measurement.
{"formula": "LaSc6Zr2", "space_group": "P-6m2", "property": "relaxed structure and formation energy", "method": {"name": "r²SCAN", "program": "dft", "known_error": "On alloys and other crystals with few anions or none in our tests, it missed measured formation enthalpies by 0.05 eV per atom and volumes by 1.5% on average. Its competing phases and elements may have used any of our builds. Put on one zero, their energies agreed within 0.13 meV per atom in nine of ten, but about one magnetic run in fifty ended in another state."}, "notes": ["A learned potential took the relaxation's first steps, and DFT finished it. No distortion of lower symmetry was looked for, except any that an order of spins or orbitals brings, so the crystal may be unstable against one.", "The hull is built from a list of measured and predicted phases of these elements, in the same method. Most of those were relaxed by a learned potential and then loosely by DFT, which in a few left the potential's cell as it was.", "In our tests the cohesive energies of 22 transition metals missed by 0.4 eV per atom on average, and a compound carries its elements' errors in proportion.", "The states at the Fermi level are averaged over about 0.1 eV.", "A label such as Sc1 counts that element's sites, in the structure's order.", "Our list of phases has no other structure of this formula, so none was compared.", "r²SCAN can give a metal moments that are too large, or that the real one lacks, and can choose the wrong order."], "caution": "Some of these results are doubtful; see the notes after them.", "structure": {"cell": {"a": 3.311, "c": 24.565}, "sites": [["La", "1a", 0, 0, 0], ["Sc", "2g", 0, 0, 0.2317], ["Sc", "2g", 0, 0, 0.4377], ["Sc", "2h", "1/3", "2/3", 0.125], ["Zr", "2h", "1/3", "2/3", 0.336]], "relaxed_in": "r²SCAN", "before_relaxation": {"source": "a calculated one from the Alexandria database", "space_group": "P-6m2", "cell": {"a": 3.313, "c": 24.155}, "sites": [["La", "1a", 0, 0, 0], ["Sc", "2g", 0, 0, 0.2288], ["Sc", "2g", 0, 0, 0.4371], ["Sc", "2h", "1/3", "2/3", 0.122], ["Zr", "2h", "1/3", "2/3", 0.3343]]}}, "values": {"formation_energy_eV_per_atom": 0.082, "energy_above_hull_meV_per_atom": 87, "cohesive_energy_eV_per_atom": 4.3, "band_gap_eV": 0.0, "states_at_fermi_level_per_eV_per_atom": 1.12, "unenhanced_sommerfeld_coefficient_mJ_per_K2_per_mol_of_atoms": 2.63, "density_g_per_cm3": 4.21, "volume_Å3_per_atom": 25.91, "magnetic_order": "ferromagnetic", "kind_of_order_is_decided_in_this_method": false, "net_moment_μB_per_formula_unit": 3.33, "dimensions_of_bonding": 3, "is_polar": false, "nearest_neighbours_Å": {"Sc–Sc": 3.06, "Sc–Zr": 3.14, "La–La": 3.31}, "neighbours": {"La": "6 La at 3.31 Å and 6 Sc at 3.62 Å [anticuboctahedron]", "Sc1": "3 Zr at 3.20 Å and 9 Sc (3 at 3.24 and 6 at 3.31 Å) [anticuboctahedron]", "Sc2": "7 Sc (1 at 3.06 and 6 at 3.31 Å) and 3 Zr at 3.14 Å", "Sc3": "9 Sc (3 at 3.24 and 6 at 3.31 Å) and 3 La at 3.62 Å [anticuboctahedron]", "Zr": "6 Sc (3 at 3.14 and 3 at 3.20 Å) and 6 Zr at 3.31 Å [anticuboctahedron]"}, "lowest_mixture_of_other_formulas": [{"formula": "Sc", "share_of_atoms": 0.639}, {"formula": "ScZr8", "space_group": "P6/mmm", "share_of_atoms": 0.25, "formation_energy_eV_per_atom": -0.02, "structure_is_by_analogy": true}, {"formula": "La", "share_of_atoms": 0.111}], "energy_above_that_mixture_meV_per_atom": 87}, "notes_on_the_results": {"notes": ["Another state ties with parallel spins, which are shown by convention.", "The formation energy is relative to double hcp La, hcp Sc (ferromagnetic in r²SCAN, unlike the real metal; the moments lower that metal by about 40 meV per Sc atom) and ω-Zr (lower in r²SCAN than its usual form).", "The magnetic order is undecided, since the lowest states are too close to rank with confidence."]}, "run_times": {"relaxation_and_ground_state": ["The learned potential PET-MAD, first guess at the structure, which DFT may not use (9 atoms): 12 s on 4 vCPUs (Intel Xeon).", "r²SCAN single point, 21 runs (9 atoms): from 18 s (49 k-points, spin-polarised) to 2.8 min (288 k-points, spin-polarised, light settings) on 4 vCPUs (Intel Xeon), summing to 26 min.", "r²SCAN single point, 21 runs (spin-polarised): from 18 s to 3.7 min (both of those: 18 atoms, 144 k-points, light settings) on 16 vCPUs, summing to 32 min.", "r²SCAN relaxation (9 atoms, 242 k-points, spin-polarised, 5 steps): 35 s on 16 vCPUs (Intel Xeon).", "r²SCAN single point, 7 runs (18 atoms, 144 k-points, spin-polarised, light settings): 3.3 to 8.6 min each on 16 vCPUs, summing to 41 min.", "r²SCAN single point with band energies (9 atoms, 450 k-points, bands at 106 k-points, spin-polarised): 23 s on 16 vCPUs (AMD EPYC).", "Together these used 22 vCPU-hours."]}}